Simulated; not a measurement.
{"formula": "Cu3Fe2(SeO3)6", "space_group": "P2_1/c", "property": "band gap and magnetic moments under pressure", "method": {"name": "r²SCAN+U (U = 2.5 eV on Fe), from cells of slightly less and more volume with the shape and atoms relaxed, at 0 K", "program": "dft", "known_error": "In our tests of r²SCAN on nine mostly stiff crystals without moments, the gap's dE/d ln V was on average 1.0 eV from the measured one and its dE/dP 7 meV per GPa, though a soft crystal's error per GPa can be many times that, and those tests say nothing of a magnet's slopes."}, "notes": ["The remaining notes are on the crystal's structure and ground state.", "A real form can lie above another if it is made at high pressure or temperature. DFT can also misrank two forms, as r²SCAN puts rutile above anatase, and hcp Co above bcc.", "r²SCAN binds monovalent Cu in oxides too weakly against divalent Cu and the metal, by about 0.1 eV for each Cu atom in our test against measurement. So it makes Cu₂O unstable against CuO and Cu, though the real one is stable.", "r²SCAN+U can choose the wrong magnetic order, or give one to a crystal that really has none."], "caution": "Some of these results are doubtful; see the notes after them.", "structure": {"cell": {"a": 5.418, "b": 18.953, "c": 9.151, "beta": 123.9}, "sites": [["Cu", "2a", 0, 0, 0], ["Cu", "4e", 0.2925, 0.0116, 0.6789], ["Fe", "4e", 0.2719, 0.1566, 0.2395], ["Se", "4e", 0.0369, 0.7211, 0.0609], ["Se", "4e", 0.2373, 0.5961, 0.8591], ["Se", "4e", 0.4255, 0.6166, 0.4736], ["O", "4e", 0.013, 0.714, 0.2393], ["O", "4e", 0.0716, 0.1935, 0.9929], ["O", "4e", 0.0762, 0.5781, 0.3881], ["O", "4e", 0.1283, 0.5368, 0.9558], ["O", "4e", 0.2986, 0.5389, 0.7351], ["O", "4e", 0.3299, 0.0566, 0.8774], ["O", "4e", 0.4083, 0.1092, 0.471], ["O", "4e", 0.4119, 0.7298, 0.162], ["O", "4e", 0.4751, 0.5933, 0.3092]], "relaxed_in": "r²SCAN+U (U = 2.5 eV on Fe)", "starting_structure": "a measured one from the Crystallography Open Database"}, "values": {"gap_slope_with_pressure_meV_per_GPa": 11.4, "gap_slope_with_log_volume_eV": -0.61, "least_direct_gap_slope_with_log_volume_eV": -0.64, "log_moment_slope_with_log_volume": 0.04, "hydrostatic_bulk_modulus_GPa": 53.0}, "ground_state": {"method": "r²SCAN+U", "program": "dft", "energy_above_hull_meV_per_atom": 6, "band_gap_eV": 1.33, "magnetic_order": "antiferromagnetic"}, "notes_on_the_results": {"notes": ["With 2% less and more volume (steps of 0.02 in ln V), and the shape and atoms relaxed, in the same magnetic order, the pressure changes by +1.10 and −1.02 GPa, which is a bulk modulus of 53.0 GPa. Each 1% of volume changes a by 0.24%, b by 0.66% and c by 0.18%, and the angles too.", "The r²SCAN+U gap changes by +12 meV when squeezed and by −13 meV when stretched, so dE/d ln V is −0.61 eV and dE/dP is 11.4 meV per GPa.", "The least direct gap changes by +12 meV when squeezed and by −14 meV when stretched, so its dE/d ln V is −0.64 eV and its dE/dP is 12.1 meV per GPa.", "The integral of the spin density's size, which is 0.43 μB per atom, changes by −0.07% when squeezed and by +0.08% when stretched, so d ln m/d ln V is 0.04.", "A slope of under 1 eV in the volume is within the method's error, so even its sign is unsure.", "The remaining notes are on the crystal's structure and ground state.", "The crystal lies 6 meV per atom above another structure of this formula, a measured one (COD 1558109) in space group P2_1/c too but with its atoms arranged differently.", "The crystal has moments on Cu, which has no U, and in our tests on such compounds the gap in r²SCAN+U was typically a third of HSE06's."]}, "run_times": {"this_property": ["r²SCAN+U relaxation in a fixed cell, 7 runs (116 atoms, 24 k-points, spin-polarised): from 5.0 min (2 steps) to 14 min (7 steps) on 16 vCPUs, summing to 75 min.", "r²SCAN+U single point with band energies, 3 runs (116 atoms, 24 k-points, spin-polarised): from 6.4 min (bands at 28 k-points) to 10 min (bands at 27 k-points) on 16 vCPUs (AMD EPYC), summing to 23 min.", "Together these used 26 vCPU-hours."]}}